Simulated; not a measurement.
{"formula": "SrAcPt2", "space_group": "Amm2", "property": "Bader charges", "method": {"name": "r²SCAN, with Bader's analysis of the density", "program": "our DFT code", "known_error": "In our tests on over 100 crystals, our DFT code's and VASP's mean charges of an element differed by 0.01 e in the median, and by about 0.3 e at most, in perchlorates, where our DFT code's match a calculation with all the electrons."}, "notes": ["Sites are numbered by element in the order of the structure's list, and are given only where an element's atoms differ by 0.05 e or more.", "A Bader charge is not an oxidation state: in a salt it's usually smaller, and in an alloy it also counts how the atoms share the space.", "Our own script averages the atoms' charges, and gives any maximum of the density on a bond between two like atoms of a non-metal or metalloid to those atoms.", "Electrons between the atoms, as in an electride, count as an atom's unless the density has a maximum there.", "The values leave out spin–orbit coupling."], "structure": {"cell": {"a": 4.548, "b": 4.172, "c": 11.381}, "sites": [["Sr", "2a", 0, 0, 0], ["Ac", "2b", 0.5, 0, 0.2755], ["Pt", "2a", 0, 0, 0.7212], ["Pt", "2b", 0.5, 0, 0.5573]], "relaxed_in": "r²SCAN", "starting_structure": "a calculated one from the Alexandria database"}, "values": {"mean_charges_e": {"Sr": 1.35, "Ac": 1.66, "Pt": -1.5}, "charges_of_unlike_sites_e": {"Pt1": -1.53, "Pt2": -1.48}, "mean_basin_volumes_Å3": {"Sr": 18.7, "Ac": 25.9, "Pt": 31.6}}, "ground_state": {"method": "r²SCAN", "program": "our DFT code", "energy_above_hull_meV_per_atom": 6, "magnetic_order": "none"}, "run_times": {"this_property": ["Our DFT code, r²SCAN single point with Bader charges (4 atoms, 1,944 k-points): 49 s on 4 vCPUs (AMD EPYC)."]}}